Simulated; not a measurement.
{"formula": "BaHgSe2", "space_group": "Pmc2_1", "property": "the gap and the moments in a hybrid functional", "method": {"name": "a hybrid functional, starting from the crystal as relaxed in r²SCAN+rVV10", "program": "dft", "settings": {"hybrid": "B3LYP"}, "run_in": "B3LYP", "as_run": ["The DFT code calculated the crystal as relaxed in r²SCAN+rVV10, with no atom moved, in B3LYP, which has 20% exact exchange at every range, with parameters fitted to molecules."], "in_general": "Bands and any moments are made self-consistent in the hybrid from the ground state's magnetic order, with atoms held and without spin–orbit coupling. The less a crystal screens, the more exact exchange it needs. In our tests against 125 nonmagnetic solids' measured gaps, HSE06 was mostly nearer where PBE0 gave under 5 eV, which averaged 0.5 too wide. PBE0 was nearer above. Beyond 6.5 eV both fell short. The DFT code gives the levels and the moments, and our own scripts find the band edges among them."}, "notes": ["The DFT code calculated the crystal as relaxed in r²SCAN+rVV10, with no atom moved, in B3LYP, which has 20% exact exchange at every range, with parameters fitted to molecules."], "values": {"band_gap_by_B3LYP_in_eV": 1.88}, "structure": {"cell": {"a": 4.374, "b": 14.906, "c": 7.608}, "sites": [["Ba", "2a", 0, 0.1012, 0], ["Ba", "2a", 0, 0.3916, 0.3201], ["Hg", "2b", 0.5, 0.1433, 0.5066], ["Hg", "2b", 0.5, 0.3515, 0.8395], ["Se", "2a", 0, 0.2263, 0.621], ["Se", "2b", 0.5, 0.0164, 0.2755], ["Se", "2b", 0.5, 0.2603, 0.1116], ["Se", "2b", 0.5, 0.4701, 0.6113]], "relaxed_in": "r²SCAN+rVV10", "starting_structure": "a measured one from the Crystallography Open Database"}, "notes_on_the_results": {"notes": ["Band gap (B3LYP): 1.88 eV, indirect, from a point near k = (0.05, 0, 0) to the zone-boundary point k = (0, 0.5, 0). At their nearest, the two edges' k-points lie 0.22 Å⁻¹ apart. The least direct gap is 1.93 eV, at the zone-boundary point k = (0, 0.5, 0). r²SCAN+rVV10's own gap is 1.16 eV, and its least direct gap is 1.20 eV. Here k is in the reciprocal axes of the conventional cell."]}, "run_times": {"this_calculation": ["B3LYP single point with band energies (16 atoms, 30 k-points, bands at 6 k-points): 60 s on 32 vCPUs (AMD EPYC)."]}}